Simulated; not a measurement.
{"formula": "Hf3GeO8", "space_group": "P-43m", "property": "point defect", "of": {"defect": "O vacancy", "site": ["O", "4e", 0.6997, 0.6997, 0.6997]}, "method": {"name": "r²SCAN supercell at one k-point, searched from several starting structures in PBEsol, corrected for its size, and set against HSE06's band edges", "program": "VASP 6.6.1, with our DFT code for the band edges and the permittivity, and pydefect 0.10.1 for the correction", "known_error": "Seven anion vacancies' levels were 0.6 eV from measured ones on average; formation energies were 0.5 eV off for Schottky and Frenkel pairs, nearly all in halides, and a like calculation of neutral oxygen vacancies was 0.8 eV off."}, "notes": ["The remaining notes are on the crystal's structure and ground state.", "The gap in r²SCAN is typically 20 to 30% too narrow, by our tests."], "caution": "Some of these results are doubtful; see the notes after them.", "values": {"host_band_gap_eV": 6.1, "stable_charges": [2, 0], "further_charges_may_be_stable": true, "transition_levels": [{"charges": "+2/0", "above_valence_band_eV": 2.81, "below_conduction_band_eV": 3.3}], "formation_energy_with_fermi_level_at_valence_band_top_eV": {"+2": -3.94, "+1": -0.81, "0": 1.67}, "formation_energy_with_fermi_level_in_mid_gap_eV": 1.67, "growth_for_these_energies": {"favours_the_defect": "most", "chemical_potentials_from_elements_at_0_K_eV": {"O": -2.78}, "in_equilibrium_with": ["the phases into which the crystal would decompose, in its place", "elemental Ge", "solid HfO₂ from the Materials Project", "solid HfGeO₄ from the Materials Project"]}, "opposite_growth": {"chemical_potentials_from_elements_at_0_K_eV": {"O": -1.1}, "in_equilibrium_with": ["the phases into which the crystal would decompose, in its place", "O₂ gas at 1000 K and 1 bar"], "adds_to_formation_energy_eV": 1.68}, "capture_of_a_carrier": {"charge_before": 1, "captures": "hole", "zero_phonon_line_eV": 3.13, "relaxation_energy_eV": 2.02, "mean_phonon_energy_meV": null, "huang_rhys_factor": null, "classical_barrier_to_nonradiative_capture_eV": null, "emission_peak_if_radiative_eV": 1.11, "emission_width_at_300_K_eV": 0.82}}, "structure": {"cell": {"a": 5.036}, "sites": [["Hf", "3c", 0, 0.5, 0.5], ["Ge", "1a", 0, 0, 0], ["O", "4e", 0.2043, 0.2043, 0.2043], ["O", "4e", 0.6997, 0.6997, 0.6997]], "relaxed_in": "r²SCAN", "starting_structure": "a calculated one from the Alexandria database"}, "ground_state": {"method": "r²SCAN", "program": "our DFT code", "energy_above_hull_meV_per_atom": 13, "magnetic_order": "none"}, "notes_on_the_results": {"notes": ["Charges from +2 to −4 were calculated, in a supercell of 96 atoms whose images lie 10.1 Å apart. There, at one mean-value k-point, away from Γ, VASP relaxed 20 defect structures with PBEsol, and then, with r²SCAN, the best at each charge that the defect held. A relaxation stops, often at its first step in the second functional, once it is predicted to gain under 4 meV more in the first or 8 meV in the second, and that gain is counted. One that runs out of steps may have up to 50 meV left. The size correction (after Kumagai and Oba) uses a static permittivity of 19.7. Of two sites it is on the one that is lowest at a charge of +2, by 0.11 eV in PBEsol. Its other charges were started only there, and on another site its levels may differ.", "Aligned by the mean electrostatic potential, HSE06's valence-band top lies 0.74 eV below r²SCAN's, and its conduction-band bottom 0.50 eV above r²SCAN's, whose gap is 4.86 eV with the supercell's settings. These values leave out spin–orbit coupling, which hardly changes the ground state's gap. Unless it is said below, a deep level stays put while those edges move, so its depth changes by that edge's shift.", "The level (+2/0) takes more than one electron at once (negative U), and there the charge +1 lies 0.33 eV higher.", "At a charge of +2, its 3 nearest Hf (at first 2.08 Å away) move about 0.2 Å outwards. At a charge of 0, one O atom nearby moves 2.5 Å, into the empty site (so that the vacancy is then on that atom's site), and then has 3 Hf at 2.08 to 2.16 Å. At a charge of −3, with one unpaired electron and 52% of the atoms' spin on one Hf, one O atom nearby moves 2.2 Å, into the empty site (so that the vacancy is then on that atom's site), and then has 3 Hf at 2.00 to 2.18 Å, while one other O atom moves 1.2 Å away from the site. At a charge of −4, with two unpaired electrons and 49% of the atoms' spin on one Hf and one Ge, one O atom nearby moves 2.2 Å, into the empty site (so that the vacancy is then on that atom's site), and then has 3 Hf at 2.03 to 2.21 Å, while one other O atom moves 1.4 Å away from the site.", "These energies put the crystal 13 meV per atom above its competing phases of other formulas, which is within the functional's error, so it is taken as level with them, which narrows the chemical potentials' range or fixes them.", "At a charge of +1 the defect can capture a hole from the valence-band top, which frees 3.13 eV. The atoms then rearrange, by 11.4 amu^½ Å in mass-weighted distance, and give 2.02 eV to phonons, so the emission peaks at 1.11 eV. Of that relaxation, 0.25 eV is the correction for the cell's size, mostly for the ions' polarisation beyond it. The motion and its forces are only those within the cell. An atom moves by 1.5 Å or more, so that distance is too long if a like site lies nearer. By the forces that set off that motion, the phonons' mean energy is 35 meV, and so the Huang–Rhys factor is 57. That makes the band 0.63 eV wide at half its height in the cold, and 0.82 eV at 300 K. The two states' parabolas cross 0.15 eV up, which is the classical barrier to capture without light. Any error in HSE06's gap passes into these energies. This capture is at the level (+2/+1), 3.13 eV above the valence-band top and 2.97 eV below the conduction-band bottom. That isn't among the levels above, since the state at a charge of +1 misses being stable by 0.33 eV where it comes nearest. In that state, with one unpaired electron and 43% of the atoms' spin on one Ge, one O atom nearby moves 2.4 Å, into the empty site (so that the vacancy is then on that atom's site), and then has 3 Hf at 2.07 to 2.19 Å. One pair of parabolas doesn't describe so long a move, so the phonons' energy, the Huang–Rhys factor and the barrier can't be trusted. The hole is taken from its band's edge, though by this method it first traps itself in this crystal, by 0.71 eV, which would lower the zero-phonon line by as much. In our tests in GaN, this method's emission peaks were 0.15 to 0.9 eV too low.", "At a charge of −3 or −4 the defect has more electrons than its kind usually holds. The extra electrons may be trapped on the host's atoms beside it, and no run shows whether they would be lower if trapped far away.", "A charge more negative than −2 would be unusual for this defect, and isn't counted. Whether a charge more negative than 0 is stable isn't known, since that turns on an energy that this method can't give.", "These numbers aren't settled, and are only for information. With the Fermi level at the valence-band top, the formation energy came out at 7.43 eV at a charge of −1, 12.77 eV at −2, 18.30 eV at −3 and 24.25 eV at −4. Counted from the valence-band top, the runs put the level (0/−3) at 5.54 eV and the level (−3/−4) at 5.95 eV.", "O₂ is taken as no richer than at 1000 K and 1 bar, and all else is at 0 K. With the Fermi level less than 1.97 eV above the valence-band top its energy is below zero, so it would form until it had pushed the Fermi level back.", "Each charge's spin was chosen at a k-point that splits degenerate levels, and in PBEsol unless another came close there, so a higher one may be the true one. At a charge of 0, −3 and −4 the vacancy has moved from the site that is named to a neighbouring one, which may be of another kind. Only the nearest neighbours are listed, so longer bonds may be left out. HSE06 often makes so wide a gap too narrow, by a few tenths of an eV or, in the widest, by over 2 eV, so levels may lie further from one edge or both than is given, and one just inside the true gap may be missed. The edges' error also passes into the formation energies of charged states, and of those with a shallow or localised carrier.", "Another form of this crystal is 1 meV per atom lower, so this one may be unstable to a distortion that this supercell can't hold."]}, "run_times": {"this_property": ["Our DFT code, r²SCAN single point (12 atoms, 5×5×5 k-mesh): 7 s on 4 vCPUs (AMD EPYC).", "Our DFT code, HSE06 single point with band energies (12 atoms, 54 k-points, bands at 1 k-point): 20 s on 16 vCPUs (AMD EPYC).", "Our DFT code, r²SCAN single point with band energies (12 atoms, 128 k-points, bands at 4 k-points): 7 s on 4 vCPUs (AMD EPYC).", "Our DFT code, r²SCAN DFPT Γ-point phonons, permittivity and Born charges with their ground state (12 atoms, 5×5×5 k-mesh, further k-points of its own for the field's response): 22 s on 16 vCPUs (AMD EPYC).", "pydefect, finite-size charge corrections, 25 runs: 2 to 4 s each on 4 vCPUs, summing to 79 s.", "Its runs, timed or not, include those on the perfect crystal, and any on an element, but not those behind its hull of competing phases."]}}